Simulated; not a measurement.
{"formula": "Sr3Pd4In7", "space_group": "C2/m", "property": "relaxed structure and formation energy", "method": {"name": "r²SCAN", "program": "dft", "known_error": "On alloys and other crystals with few anions or none in our tests, it missed measured formation enthalpies by 0.05 eV per atom and volumes by 1.5% on average. Its competing phases and elements may have used any of our builds. Put on one zero, their energies agreed within 0.13 meV per atom in nine of ten, but about one magnetic run in fifty ended in another state."}, "notes": ["A learned potential took the relaxation's first steps, and DFT finished it. No distortion of lower symmetry was looked for, except any that an order of spins or orbitals brings, so the crystal may be unstable against one.", "The hull is built from a list of measured and predicted phases of these elements, in the same method. Most of those were relaxed by a learned potential and then loosely by DFT, which in a few left the potential's cell as it was.", "In our tests the cohesive energies of 22 transition metals missed by 0.4 eV per atom on average, and a compound carries its elements' errors in proportion.", "The states at the Fermi level are averaged over about 0.1 eV.", "A label such as Sr1 counts that element's sites, in the structure's order.", "The formation energy is relative to fcc Sr (ferromagnetic in r²SCAN, unlike the real metal; the moments lower that metal by about 8 meV per Sr atom), fcc Pd (ferromagnetic in r²SCAN, unlike the real metal; the moments lower that metal by about 10 meV per Pd atom) and tetragonal In.", "Our list of phases has no other structure of this formula, so none was compared."], "values": {"formation_energy_eV_per_atom": -0.653, "energy_above_hull_meV_per_atom": 29, "cohesive_energy_eV_per_atom": 3.41, "band_gap_eV": 0.0, "states_at_fermi_level_per_eV_per_atom": 0.37, "unenhanced_sommerfeld_coefficient_mJ_per_K2_per_mol_of_atoms": 0.88, "density_g_per_cm3": 7.45, "volume_Å3_per_atom": 23.75, "magnetic_order": "none", "dimensions_of_bonding": 3, "is_polar": false, "nearest_neighbours_Å": {"Pd–In": 2.73, "Sr–Pd": 3.22}, "neighbours": {"Sr1": "6 Pd (2 at 3.22 and 4 at 3.55 Å) and 10 In (2 at 3.64, 4 at 3.69 and 4 at 3.74 Å)", "Sr2": "4 Pd (2 at 3.28 and 2 at 3.29 Å) and 10 In at 3.33 to 3.64 Å", "Pd1": "6 In at 2.82 to 2.89 Å and 3 Sr (1 at 3.22 and 2 at 3.28 Å)", "Pd2": "5 In at 2.73 to 2.86 Å and 4 Sr (2 at 3.29 and 2 at 3.55 Å)", "In1": "2 Pd at 2.89 Å, 6 In (2 at 3.15 and 4 at 3.19 Å) and 4 Sr at 3.58 Å [cuboctahedron]", "In2": "3 Pd (2 at 2.74 and 1 at 2.86 Å), 5 In (1 at 3.15, 2 at 3.19 and 2 at 3.49 Å) and 4 Sr (1 at 3.39, 2 at 3.40 and 1 at 3.64 Å)", "In3": "4 Pd (1 at 2.79, 2 at 2.82 and 1 at 2.87 Å), 1 In at 3.02 Å and 5 Sr (2 at 3.33, 1 at 3.44 and 2 at 3.74 Å) [2 more In at 3.51 Å]", "In4": "3 Pd (1 at 2.73 and 2 at 2.88 Å), 5 In (1 at 3.02 and 4 at 3.19 Å) and 4 Sr (1 at 3.39, 1 at 3.64 and 2 at 3.69 Å)"}, "lowest_mixture_of_other_formulas": [{"formula": "SrPdIn2", "space_group": "Cmcm", "share_of_atoms": 0.809, "formation_energy_eV_per_atom": -0.697, "structure_is_from": "the Materials Project"}, {"formula": "Pd2In3", "space_group": "P-3m1", "share_of_atoms": 0.119, "formation_energy_eV_per_atom": -0.556, "structure_is_from": "the Materials Project"}, {"formula": "SrPd3In2", "space_group": "P6mm", "share_of_atoms": 0.071, "formation_energy_eV_per_atom": -0.719, "structure_is_from": "our own calculations"}], "energy_above_that_mixture_meV_per_atom": 29}, "structure": {"cell": {"a": 16.942, "b": 4.604, "c": 10.163, "beta": 122.97}, "sites": [["Sr", "2a", 0, 0, 0], ["Sr", "4i", 0.3075, 0, 0.3009], ["Pd", "4i", 0.1187, 0, 0.8382], ["Pd", "4i", 0.3368, 0, 0.716], ["In", "2c", 0, 0, 0.5], ["In", "4i", 0.158, 0, 0.4257], ["In", "4i", 0.3176, 0, 0.9715], ["In", "4i", 0.4972, 0, 0.7142]], "relaxed_in": "r²SCAN", "before_relaxation": {"source": "a calculated one from the Alexandria database", "space_group": "C2/m", "cell": {"a": 17.1, "b": 4.649, "c": 10.227, "beta": 123.05}, "sites": [["Sr", "2a", 0, 0, 0], ["Sr", "4i", 0.3078, 0, 0.3012], ["Pd", "4i", 0.1183, 0, 0.8382], ["Pd", "4i", 0.3375, 0, 0.7182], ["In", "2c", 0, 0, 0.5], ["In", "4i", 0.1592, 0, 0.4265], ["In", "4i", 0.317, 0, 0.9707], ["In", "4i", 0.4973, 0, 0.7138]]}}, "notes_on_the_results": {"notes": ["The relaxed crystal is itself among the listed phases, one from Alexandria.", "No lower state came from starting with parallel or opposed spins."]}, "run_times": {"relaxation_and_ground_state": ["The learned potential PET-MAD, first guess at the structure, which DFT may not use (14 atoms): 13 s on 4 vCPUs (AMD EPYC).", "r²SCAN single point, 3 runs (14 atoms): from 17 s (120 k-points, light settings) to 25 s (108 k-points, light settings) on 4 vCPUs (AMD EPYC), summing to 60 s.", "r²SCAN single point, 9 runs: from 9 s (14 atoms, 144 k-points, light settings) to 42 s (28 atoms, 72 k-points, spin-polarised, light settings) on 16 vCPUs (AMD EPYC), summing to 2.7 min.", "r²SCAN relaxation, 2 runs (14 atoms): 18 s (135 k-points, 5 steps) and 33 s (288 k-points, 4 steps) on 16 vCPUs (AMD EPYC).", "r²SCAN single point with band energies (14 atoms, 135 k-points, bands at 218 k-points): 36 s on 16 vCPUs (AMD EPYC).", "Together these used 71 vCPU-minutes."]}}